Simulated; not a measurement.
{"formula": "CaNiAs2", "space_group": "P4/nmm", "property": "plasma frequency and Fermi velocity", "method": {"name": "r²SCAN", "program": "The DFT code and BoltzTraP2 26.3.1", "known_error": "In our tests on 28 metals, its plasma frequencies missed the measured ones by 13% in the median and were mostly too high, most of all in the magnets Fe and FeSn, at 1.7 and 2.6 times the measured."}, "notes": ["BoltzTraP2 interpolated the bands from 15623 irreducible k-points. The sums over the Fermi surface are at 300 K, without spin–orbit coupling. The plasma frequency is Drude's, unscreened. All electrons are taken to have one mean free path λ, which isn't calculated. Correlations that make electrons heavier are left out."], "values": {"plasma_frequency_eV": 4.76, "rms_fermi_velocity_1e5_m_per_s": 5.55, "resistivity_times_mean_free_path_1e-16_ohm_m2": 13.7, "lowest_plasma_frequency_eV": 1.64, "highest_plasma_frequency_eV": 5.71, "resistivity_times_mean_free_path_along_best_axis_1e-16_ohm_m2": 9.8, "resistivity_times_mean_free_path_along_worst_axis_1e-16_ohm_m2": 67.9}, "structure": {"origin_choice": 2, "cell": {"a": 3.947, "c": 9.834}, "sites": [["Ca", "2c", 0.25, 0.25, 0.2626], ["Ni", "2a", 0.75, 0.25, 0], ["As", "2b", 0.75, 0.25, 0.5], ["As", "2c", 0.25, 0.25, 0.8733]], "relaxed_in": "r²SCAN", "starting_structure": "a calculated one from the Alexandria database"}, "ground_state": {"method": "r²SCAN", "program": "dft", "energy_above_hull_meV_per_atom": 48, "magnetic_order": "none"}, "notes_on_the_results": {"notes": ["The plasma frequency is 5.71 eV in the ab plane and 1.64 along c, with a root mean square of 4.76. On their own k-mesh, these sums have 0.54 states per eV and atom at the Fermi level.", "The resistivity times λ is 9.80 × 10⁻¹⁶ Ω m² in the ab plane and 67.9 along c, with a harmonic mean of 13.7.", "The remaining notes are on the crystal's structure and ground state.", "Another structure of this formula, one from Alexandria in space group Cmcm, lies 9 meV per atom below the crystal."]}, "run_times": {"this_property": ["r²SCAN single point with band energies, 2 runs (8 atoms, 294 k-points): 22 s (bands at 60 k-points) and 27 s (bands at 140 k-points) on 4 vCPUs (Intel Xeon).", "r²SCAN single point with band energies, 22 runs (8 atoms, 294 k-points): from 6 s (bands at 320 k-points) to 74 s (bands at 1,900 k-points) on 16 vCPUs, summing to 9.0 min.", "BoltzTraP2, band interpolation and Boltzmann transport, 5 runs (8 atoms, 5 bands): from 4 s (140 irreducible k-points) to 34 s (2,100 irreducible k-points) on 4 vCPUs (Intel Xeon), summing to 60 s.", "BoltzTraP2, band interpolation and Boltzmann transport, 2 runs (8 atoms, 5 bands): 2.6 min (5,700 irreducible k-points) and 24 min (15,623 irreducible k-points) on 32 vCPUs (Intel Xeon).", "Together these used 17 vCPU-hours."]}}